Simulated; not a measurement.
{"formula": "Ta4Ni5Sn5", "space_group": "I-4", "property": "refractive index and optical absorption", "method": {"name": "r²SCAN by independent particles, moved to HSE06's gap, without excitons, local fields, phonons or spin–orbit coupling", "program": "dft", "known_error": "In our tests on 54 crystals with direct gaps over 1.2 eV, it missed the refractive index measured below the gap by 3% on average, while Abbe numbers were about a quarter too high, and absorption near the edge was often only half the measured."}, "notes": ["The onsets share the error of HSE06's gap. In our tests on eight compounds of Cr, Fe, Co or Ni without moments, HSE06's gap was always wider than the measured one, by 0.5 to 2.3 eV, about as much as it lay above plain r²SCAN's.", "Coordinates of k are in the reciprocal axes of the conventional cell.", "The remaining notes are on the crystal's structure and ground state.", "In an intermetallic compound, boride, carbide or silicide of a transition metal, the gap in r²SCAN can be too wide as well as too narrow."], "structure": {"cell": {"a": 9.344, "c": 5.94}, "sites": [["Ta", "8g", 0.0981, 0.1995, 0.2542], ["Ni", "2a", 0, 0, 0], ["Ni", "8g", 0.1078, 0.7136, 0.4771], ["Sn", "2c", 0, 0.5, 0.25], ["Sn", "8g", 0.0898, 0.2192, 0.7566]], "relaxed_in": "r²SCAN", "starting_structure": "a calculated one from the Open Quantum Materials Database"}, "values": {"refractive_index_at_long_wavelengths": 4.75, "electronic_permittivity": 22.5, "refractive_index_at_589_nm": 4.96, "refractive_index_at_589_nm_by_polarisation": {"across c": 4.76, "along c": 5.35}, "birefringence_at_long_wavelengths": 0.008, "birefringence_at_589_nm": 0.587, "abbe_number": null, "onset_of_direct_absorption_at_1_per_μm_eV": 1.02, "onset_above_band_gap_eV": 0.41, "onset_of_direct_absorption_at_10_per_μm_eV": 1.24, "direct_absorption_at_589_nm_per_μm": 70, "efficiency_of_an_ideal_solar_cell_0.5_μm_thick_by_direct_absorption_percent": 14.8}, "ground_state": {"method": "r²SCAN", "program": "dft", "energy_above_hull_meV_per_atom": 0, "magnetic_order": "none"}, "notes_on_the_results": {"notes": ["The least direct gap is 0.97 eV, as in HSE06. The band gap in HSE06 is 0.61 eV, and without phonons nothing is absorbed between the two.", "The transition across r²SCAN's least direct gap, at the zone-boundary point k = (1, 0, 0), is forbidden or nearly so: its Kane energy 2|p|²/m is under 0.01 eV. The first transition at that point whose mean Kane energy is 1 eV or more lies 0.08 eV higher.", "The polarisations' onsets lie close together: their spread, from where one reaches 1 per μm to where all do, is 0.02 eV.", "Up to 8 eV, the mean ε₂, smoothed by 0.1 eV, has a peak of 30 at 2.1 eV.", "Light of 589 nm lies above the direct gap, so the index there is the real part of a complex one, which we haven't tested and which can change fast with the wavelength. The mean index doesn't rise from 656 nm to 486, where it is 5.51 and 3.73, so it has no Abbe number.", "Sunlight (AM1.5G) offers 61.7 mA/cm² above the band gap of 0.61 eV, of which a film 500 nm thick on a mirror, with no reflection at its front, absorbs 47.5 by direct transitions. With only the radiative loss of a perfect absorber with that gap, a film's efficiency would be 14.8%."]}, "run_times": {"this_property": ["HSE06 single point with band energies (14 atoms, 81 k-points, bands at 7 k-points): 52 s on 16 vCPUs (AMD EPYC).", "r²SCAN single point with independent-particle optics (14 atoms, 160 k-points, 80-point k-mesh for the optics, 203 bands, k·p interpolation between the k-points): 2.5 min on 4 vCPUs (AMD EPYC).", "r²SCAN single point with independent-particle optics (14 atoms, 160 k-points, 1 k-point for the optics, 65 empty bands): 77 s on 4 vCPUs (AMD EPYC).", "Together these used 29 vCPU-minutes."]}}